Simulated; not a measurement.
{"material": "amorphous In₀.₇Si₀.₃O₁N₀.₄₃ on Ge", "family": "amorphous insulators on silicon, germanium and other cubic channels", "design": {"channel": "Ge", "host": "In", "guest": "Si", "share": 0.3, "nitrogen": 0.3}, "what": "one periodic stack of amorphous In₀.₇Si₀.₃O₁N₀.₄₃ and Ge(001), with two interfaces", "formula": "In42Ge88N30O70Si18", "method": "A stack is periodic, with two abrupt interfaces on Ge(001), and has no native oxide, interlayer, hydrogen or fixed charge. The insulator has just enough extra anions to take the electrons of the faces' cut bonds. The insulator was melted and quenched between the faces by the learned potential PET-MAD, with every mass set to 25 u, under restraints that keep the channel whole, its back bonds free of anions, the anions apart and the film unpolarised. Then r²SCAN relaxed it for up to about eight steps at one k-point, with the channel's inner planes held, and lined up the two sides by the potentials at their atoms. The insulator's edges are medians over 5 cells of the glass alone, which PET-MAD quenched and r²SCAN relaxed. They are from PBE0 with 1/ε∞ of exact exchange, in one snapshot of PET-MAD's zero-point and 300 K vibrations. The channel's edges are HSE06's at r²SCAN's lattice, with the valence edge raised as spin–orbit coupling raises r²SCAN's. The code is our DFT code, but for the channel's lattice and spin–orbit shift and the glass's ε∞, which are VASP's.", "check_against_measurements": {"summary": "This method failed its check, against internal photoemission from one group on 12 channels and photoemission from seven groups on silicon. Between channels, a change in the insulator's conduction edge over the channel's valence edge was 0.68 eV off (root mean square), where 0.5 was allowed and predicting no change gives 0.70. A change of insulator was 0.69 eV off for electrons, against 0.64, and 0.87 for holes, against 0.92. Without silica, both were about twice as far off as predicting no change. Against internal photoemission, the conduction edges of insulators other than silica lay 0.5 eV too low on silicon, on average, and 0.5 eV too high on germanium. Barriers for holes were 0.7 eV too high on average, and Al₂O₃'s and HfO₂'s on silicon 0.9 to 2.3 eV too high. Nine of the alloy channels weren't compared, SiGe among them. The channel's gap, which the barrier for electrons subtracts, is unchecked, as are the density, the permittivity and the bonds.", "properties": {}}, "caveats": ["The potential feels no long-range field, and it sets where the ions near the interface end up, and so the interface's dipole. Melting eight pairs again in r²SCAN moved their mean barriers by up to 0.7 eV, and the standard errors leave that out.", "A stack has a gap if r²SCAN gives it over 0.3 eV at its one k-point. The others are averaged in, and the mean is unsound if they are the majority.", "By our own rule, a cell is partly crystallised if its cations' strongest Bragg peak is over half a perfect crystal's. Glassy ones have 0.15 to 0.4 of it, and some lie between.", "The hybrid's gaps of these glasses can miss those of real films by about 2 eV either way. Silica's is 9.9 eV against a measured 8.9 (Afanas'ev and Stesmans, 2000)."], "this_stack": {"electron_barrier_ev": null, "hole_barrier_ev": null, "r2scan_gap_at_one_k_point_ev": 0.139}, "mean_of_all_stacks": {"electron_barrier_ev": null, "hole_barrier_ev": null, "percent_with_a_gap": 40.0}, "partly_crystallised": false, "strongest_bragg_peak_of_the_cations": 0.156, "mean_atom_of_the_channel_faces": {"bonds_to_insulator_anions": 1.875, "bonds_to_insulator_cations": 0.125, "bonds_along_the_face": 0.0, "share_with_under_four_bonds": 0.188}, "largest_force_left_ev_angstrom": 0.219, "quench_ps": 14.1, "structure_from_learned_potential": {"lattice_angstrom": [[11.361, 0.0, 0.0], [0.0, 11.361, 0.0], [0.0, 0.0, 34.029]], "sites_fractional": [["Ge", 0.957, 0.9517, 0.426], ["Ge", 0.2341, 0.2316, 0.412], ["Ge", 0.0061, 0.5228, 0.4273], ["Ge", 0.2526, 0.7803, 0.4143], ["Ge", 0.4949, 0.9743, 0.4188], ["Ge", 0.7746, 0.3222, 0.4341], ["Ge", 0.53, 0.5642, 0.4211], ["Ge", 0.755, 0.7533, 0.4026], ["Ge", 0.1215, 0.3909, 0.3791], ["Ge", 0.3892, 0.1242, 0.3772], ["Ge", 0.1092, 0.8864, 0.3748], ["Ge", 0.3742, 0.6368, 0.3752], ["Ge", 0.628, 0.3953, 0.3822], ["Ge", 0.8681, 0.1353, 0.3889], ["Ge", 0.6187, 0.8801, 0.3683], ["Ge", 0.8906, 0.6177, 0.3721], ["Ge", 0.9978, 0.2496, 0.3391], ["Ge", 0.2514, 0.0047, 0.3352], ["Ge", 0.003, 0.752, 0.3322], ["Ge", 0.253, 0.5018, 0.3354], ["Ge", 0.508, 0.2579, 0.337], ["Ge", 0.7555, 0.0126, 0.3365], ["Ge", 0.4971, 0.7501, 0.331], ["Ge", 0.7524, 0.5006, 0.3341], ["Ge", 0.125, 0.125, 0.2921], ["Ge", 0.375, 0.375, 0.2921], ["Ge", 0.125, 0.625, 0.2921], ["Ge", 0.375, 0.875, 0.2921], ["Ge", 0.625, 0.125, 0.2921], ["Ge", 0.875, 0.375, 0.2921], ["Ge", 0.625, 0.625, 0.2921], ["Ge", 0.875, 0.875, 0.2921], ["Ge", 0.0, 0.0, 0.2504], ["Ge", 0.25, 0.25, 0.2504], ["Ge", 0.0, 0.5, 0.2504], ["Ge", 0.25, 0.75, 0.2504], ["Ge", 0.5, 0.0, 0.2504], ["Ge", 0.75, 0.25, 0.2504], ["Ge", 0.5, 0.5, 0.2504], ["Ge", 0.75, 0.75, 0.2504], ["Ge", 0.125, 0.375, 0.2087], ["Ge", 0.375, 0.125, 0.2087], ["Ge", 0.125, 0.875, 0.2087], ["Ge", 0.375, 0.625, 0.2087], ["Ge", 0.625, 0.375, 0.2087], ["Ge", 0.875, 0.125, 0.2087], ["Ge", 0.625, 0.875, 0.2087], ["Ge", 0.875, 0.625, 0.2087], ["Ge", 0.0, 0.25, 0.1669], ["Ge", 0.25, 0.0, 0.1669], ["Ge", 0.0, 0.75, 0.1669], ["Ge", 0.25, 0.5, 0.1669], ["Ge", 0.5, 0.25, 0.1669], ["Ge", 0.75, 0.0, 0.1669], ["Ge", 0.5, 0.75, 0.1669], ["Ge", 0.75, 0.5, 0.1669], ["Ge", 0.125, 0.125, 0.1252], ["Ge", 0.375, 0.375, 0.1252], ["Ge", 0.125, 0.625, 0.1252], ["Ge", 0.375, 0.875, 0.1252], ["Ge", 0.625, 0.125, 0.1252], ["Ge", 0.875, 0.375, 0.1252], ["Ge", 0.625, 0.625, 0.1252], ["Ge", 0.875, 0.875, 0.1252], ["Ge", 0.0017, 0.0046, 0.0821], ["Ge", 0.2442, 0.2546, 0.0811], ["Ge", 0.0109, 0.493, 0.0823], ["Ge", 0.2538, 0.7529, 0.0797], ["Ge", 0.5026, 0.9964, 0.0838], ["Ge", 0.7488, 0.2475, 0.0832], ["Ge", 0.5054, 0.4983, 0.0837], ["Ge", 0.7605, 0.7442, 0.0838], ["Ge", 0.1321, 0.3853, 0.033], ["Ge", 0.3852, 0.1338, 0.0449], ["Ge", 0.1325, 0.8901, 0.038], ["Ge", 0.3979, 0.6299, 0.0401], ["Ge", 0.6326, 0.3774, 0.0414], ["Ge", 0.8796, 0.1359, 0.04], ["Ge", 0.6406, 0.876, 0.0443], ["Ge", 0.8984, 0.6266, 0.0417], ["Ge", 0.967, 0.283, 0.9923], ["Ge", 0.2704, 0.017, 0.9979], ["Ge", 0.9909, 0.7817, 0.997], ["Ge", 0.2942, 0.5049, 0.994], ["Ge", 0.4821, 0.2783, 0.0006], ["Ge", 0.7807, 0.9796, 0.0008], ["Ge", 0.5741, 0.7134, 0.0011], ["Ge", 0.7727, 0.4981, 0.0026], ["N", 0.1209, 0.3511, 0.8213], ["In", 0.1059, 0.2481, 0.8795], ["O", 0.3122, 0.729, 0.7844], ["O", 0.5412, 0.3797, 0.8402], ["O", 0.1504, 0.2146, 0.5975], ["Si", 0.4475, 0.5171, 0.5119], ["O", 0.8454, 0.8231, 0.6019], ["Si", 0.1542, 0.7451, 0.5809], ["In", 0.0334, 0.7513, 0.495], ["Si", 0.0948, 0.1926, 0.553], ["N", 0.5726, 0.8736, 0.8375], ["N", 0.2643, 0.1349, 0.8749], ["In", 0.3263, 0.3244, 0.7079], ["O", 0.3061, 0.2068, 0.8002], ["O", 0.3332, 0.4612, 0.7993], ["O", 0.7621, 0.8878, 0.6722], ["In", 0.5366, 0.1909, 0.6404], ["O", 0.9792, 0.1733, 0.9563], ["In", 0.9667, 0.7149, 0.7749], ["In", 0.9597, 0.4133, 0.7952], ["In", 0.4054, 0.7579, 0.4841], ["In", 0.331, 0.8917, 0.6649], ["O", 0.6812, 0.0824, 0.8514], ["In", 0.1808, 0.4693, 0.5449], ["O", 0.3088, 0.3886, 0.8904], ["N", 0.2197, 0.5858, 0.8528], ["O", 0.0785, 0.551, 0.6801], ["O", 0.1077, 0.9044, 0.8807], ["In", 0.2927, 0.9775, 0.5727], ["N", 0.4746, 0.2353, 0.7347], ["In", 0.3543, 0.2499, 0.9272], ["In", 0.0819, 0.1054, 0.6529], ["N", 0.5098, 0.1958, 0.9558], ["O", 0.4734, 0.098, 0.8298], ["In", 0.9072, 0.9421, 0.557], ["O", 0.3411, 0.4163, 0.5217], ["O", 0.1967, 0.7294, 0.4611], ["N", 0.8719, 0.4087, 0.971], ["O", 0.5333, 0.1564, 0.5388], ["O", 0.0816, 0.7302, 0.726], ["N", 0.3915, 0.2632, 0.6117], ["Si", 0.3282, 0.0963, 0.8315], ["In", 0.4784, 0.0488, 0.7271], ["O", 0.6107, 0.4095, 0.7514], ["In", 0.7105, 0.5387, 0.7824], ["O", 0.0883, 0.8607, 0.5636], ["In", 0.2048, 0.7732, 0.8378], ["Si", 0.7135, 0.4054, 0.5293], ["In", 0.443, 0.8485, 0.7893], ["O", 0.3149, 0.8975, 0.5169], ["O", 0.0858, 0.3209, 0.5331], ["N", 0.1989, 0.2767, 0.667], ["Si", 0.602, 0.0503, 0.564], ["N", 0.8649, 0.7896, 0.5204], ["O", 0.9373, 0.0033, 0.6325], ["O", 0.5772, 0.7713, 0.5125], ["O", 0.3201, 0.5079, 0.7042], ["O", 0.0367, 0.0566, 0.7125], ["O", 0.8878, 0.5988, 0.8223], ["O", 0.6734, 0.6047, 0.9795], ["In", 0.4785, 0.7695, 0.5668], ["In", 0.4112, 0.5104, 0.8592], ["In", 0.7579, 0.6846, 0.5603], ["N", 0.6688, 0.0974, 0.6086], ["O", 0.224, 0.4362, 0.6055], ["N", 0.8369, 0.8485, 0.4362], ["Si", 0.1968, 0.4882, 0.8152], ["In", 0.0416, 0.3696, 0.6866], ["O", 0.2976, 0.9682, 0.8119], ["In", 0.6825, 0.7778, 0.7156], ["O", 0.4851, 0.0026, 0.899], ["O", 0.3194, 0.8211, 0.8847], ["O", 0.3129, 0.9536, 0.7252], ["In", 0.2799, 0.57, 0.6456], ["O", 0.4882, 0.7949, 0.6627], ["N", 0.6227, 0.7248, 0.6041], ["N", 0.3666, 0.8821, 0.4363], ["O", 0.9767, 0.7114, 0.8828], ["N", 0.3663, 0.3703, 0.9797], ["In", 0.8475, 0.1138, 0.917], ["N", 0.7226, 0.0107, 0.5347], ["Si", 0.8589, 0.6374, 0.869], ["In", 0.7016, 0.2987, 0.8551], ["O", 0.2252, 0.9992, 0.6319], ["In", 0.5322, 0.015, 0.9575], ["O", 0.1842, 0.3125, 0.7461], ["O", 0.8431, 0.5237, 0.8973], ["O", 0.5023, 0.6594, 0.8793], ["O", 0.9418, 0.335, 0.7382], ["O", 0.3937, 0.6328, 0.5356], ["O", 0.5974, 0.6521, 0.8107], ["N", 0.8467, 0.8388, 0.9858], ["In", 0.7454, 0.8236, 0.9303], ["Si", 0.0825, 0.6978, 0.6741], ["O", 0.9663, 0.1346, 0.8667], ["O", 0.1119, 0.6788, 0.6217], ["O", 0.11, 0.55, 0.7811], ["N", 0.7385, 0.7255, 0.8752], ["Si", 0.2492, 0.2976, 0.6202], ["O", 0.0599, 0.7945, 0.9483], ["Si", 0.5516, 0.6684, 0.6454], ["In", 0.7006, 0.9796, 0.7949], ["In", 0.7132, 0.8732, 0.488], ["O", 0.2305, 0.1032, 0.9557], ["Si", 0.6219, 0.2895, 0.7234], ["O", 0.7908, 0.5248, 0.5318], ["O", 0.9728, 0.7893, 0.6676], ["O", 0.5551, 0.7884, 0.9536], ["In", 0.6137, 0.9161, 0.6313], ["O", 0.8676, 0.0265, 0.7838], ["O", 0.0433, 0.9334, 0.4708], ["Si", 0.5548, 0.0125, 0.8589], ["O", 0.1895, 0.0972, 0.5356], ["O", 0.6495, 0.6673, 0.431], ["Si", 0.6061, 0.7257, 0.852], ["N", 0.7982, 0.2898, 0.9039], ["O", 0.2344, 0.7289, 0.6786], ["O", 0.9659, 0.129, 0.5613], ["N", 0.1658, 0.1482, 0.4468], ["N", 0.4902, 0.9566, 0.5811], ["In", 0.391, 0.7269, 0.9302], ["O", 0.7395, 0.3148, 0.5656], ["O", 0.7971, 0.6802, 0.7526], ["O", 0.6279, 0.3054, 0.6768], ["N", 0.2688, 0.6038, 0.9522], ["N", 0.038, 0.3901, 0.9103], ["O", 0.3619, 0.9194, 0.9668], ["In", 0.6613, 0.1442, 0.4916], ["O", 0.0963, 0.1255, 0.7887], ["O", 0.4527, 0.5757, 0.6316], ["O", 0.8941, 0.9207, 0.9033], ["O", 0.7862, 0.3865, 0.8079], ["In", 0.4676, 0.3182, 0.56], ["N", 0.0681, 0.8536, 0.7995], ["In", 0.2381, 0.6315, 0.7389], ["N", 0.7257, 0.3153, 0.4846], ["In", 0.8958, 0.1527, 0.7377], ["In", 0.0001, 0.0017, 0.83], ["O", 0.902, 0.4066, 0.436], ["O", 0.4863, 0.0302, 0.6674], ["O", 0.2919, 0.7832, 0.5915], ["In", 0.8306, 0.199, 0.6026], ["N", 0.5653, 0.4444, 0.5313], ["N", 0.6018, 0.0077, 0.4555], ["Si", 0.1706, 0.2476, 0.7871], ["Si", 0.8892, 0.401, 0.919], ["In", 0.2218, 0.0038, 0.479], ["N", 0.7167, 0.0073, 0.951], ["O", 0.7106, 0.1858, 0.7398], ["Si", 0.0075, 0.8352, 0.9061], ["In", 0.1452, 0.958, 0.752], ["N", 0.4462, 0.5687, 0.4651], ["O", 0.1321, 0.6448, 0.545], ["Si", 0.8834, 0.8754, 0.6442], ["N", 0.584, 0.9092, 0.751], ["In", 0.1691, 0.5158, 0.9096], ["In", 0.2661, 0.9784, 0.9095], ["O", 0.9434, 0.2441, 0.6517], ["O", 0.6355, 0.6358, 0.6825], ["In", 0.4623, 0.3269, 0.7893]]}, "structure_after_r2scan": {"lattice_angstrom": [[11.361, 0.0, 0.0], [0.0, 11.361, 0.0], [0.0, 0.0, 34.029]], "sites_fractional": [["Ge", 0.9557, 0.9435, 0.4259], ["Ge", 0.2282, 0.2188, 0.4143], ["Ge", 0.9931, 0.5222, 0.4273], ["Ge", 0.2541, 0.7757, 0.4126], ["Ge", 0.492, 0.9662, 0.4207], ["Ge", 0.77, 0.3145, 0.4369], ["Ge", 0.5265, 0.5563, 0.4227], ["Ge", 0.7497, 0.7451, 0.4034], ["Ge", 0.1193, 0.3869, 0.3815], ["Ge", 0.3888, 0.1204, 0.3779], ["Ge", 0.1104, 0.8844, 0.374], ["Ge", 0.3769, 0.6324, 0.3748], ["Ge", 0.6262, 0.3892, 0.383], ["Ge", 0.8665, 0.1311, 0.3896], ["Ge", 0.6183, 0.8773, 0.3692], ["Ge", 0.8864, 0.6152, 0.3707], ["Ge", 0.9967, 0.2486, 0.3398], ["Ge", 0.2516, 0.0043, 0.3353], ["Ge", 0.0012, 0.7509, 0.332], ["Ge", 0.2504, 0.4989, 0.3361], ["Ge", 0.5061, 0.2551, 0.3371], ["Ge", 0.7543, 0.0105, 0.3366], ["Ge", 0.4971, 0.749, 0.3312], ["Ge", 0.7486, 0.4963, 0.3343], ["Ge", 0.125, 0.125, 0.2921], ["Ge", 0.375, 0.375, 0.2921], ["Ge", 0.125, 0.625, 0.2921], ["Ge", 0.375, 0.875, 0.2921], ["Ge", 0.625, 0.125, 0.2921], ["Ge", 0.875, 0.375, 0.2921], ["Ge", 0.625, 0.625, 0.2921], ["Ge", 0.875, 0.875, 0.2921], ["Ge", 0.0, 0.0, 0.2504], ["Ge", 0.25, 0.25, 0.2504], ["Ge", 0.0, 0.5, 0.2504], ["Ge", 0.25, 0.75, 0.2504], ["Ge", 0.5, 0.0, 0.2504], ["Ge", 0.75, 0.25, 0.2504], ["Ge", 0.5, 0.5, 0.2504], ["Ge", 0.75, 0.75, 0.2504], ["Ge", 0.125, 0.375, 0.2087], ["Ge", 0.375, 0.125, 0.2087], ["Ge", 0.125, 0.875, 0.2087], ["Ge", 0.375, 0.625, 0.2087], ["Ge", 0.625, 0.375, 0.2087], ["Ge", 0.875, 0.125, 0.2087], ["Ge", 0.625, 0.875, 0.2087], ["Ge", 0.875, 0.625, 0.2087], ["Ge", 0.0, 0.25, 0.1669], ["Ge", 0.25, 0.0, 0.1669], ["Ge", 0.0, 0.75, 0.1669], ["Ge", 0.25, 0.5, 0.1669], ["Ge", 0.5, 0.25, 0.1669], ["Ge", 0.75, 0.0, 0.1669], ["Ge", 0.5, 0.75, 0.1669], ["Ge", 0.75, 0.5, 0.1669], ["Ge", 0.125, 0.125, 0.1252], ["Ge", 0.375, 0.375, 0.1252], ["Ge", 0.125, 0.625, 0.1252], ["Ge", 0.375, 0.875, 0.1252], ["Ge", 0.625, 0.125, 0.1252], ["Ge", 0.875, 0.375, 0.1252], ["Ge", 0.625, 0.625, 0.1252], ["Ge", 0.875, 0.875, 0.1252], ["Ge", 0.0008, 0.0033, 0.0822], ["Ge", 0.2431, 0.2527, 0.0811], ["Ge", 0.0091, 0.4912, 0.0827], ["Ge", 0.2535, 0.7507, 0.0805], ["Ge", 0.5004, 0.9961, 0.0844], ["Ge", 0.7477, 0.2457, 0.0829], ["Ge", 0.5037, 0.4969, 0.0838], ["Ge", 0.7596, 0.7433, 0.084], ["Ge", 0.1227, 0.3773, 0.0326], ["Ge", 0.3807, 0.1279, 0.0444], ["Ge", 0.1254, 0.8805, 0.0387], ["Ge", 0.3867, 0.6202, 0.0396], ["Ge", 0.6233, 0.3696, 0.041], ["Ge", 0.8712, 0.1255, 0.0392], ["Ge", 0.6306, 0.8689, 0.0448], ["Ge", 0.89, 0.6181, 0.0421], ["Ge", 0.9547, 0.2716, 0.9918], ["Ge", 0.2631, 0.0054, 0.9996], ["Ge", 0.9808, 0.771, 0.9988], ["Ge", 0.2814, 0.4919, 0.9945], ["Ge", 0.4742, 0.2688, 0.9993], ["Ge", 0.7675, 0.9666, 0.0012], ["Ge", 0.5614, 0.7064, 0.0019], ["Ge", 0.7617, 0.4907, 0.0039], ["N", 0.0936, 0.3467, 0.8227], ["In", 0.0824, 0.2339, 0.8841], ["O", 0.2971, 0.7168, 0.7819], ["O", 0.4996, 0.3465, 0.8456], ["O", 0.1347, 0.1977, 0.5976], ["Si", 0.4369, 0.497, 0.5128], ["O", 0.8347, 0.8045, 0.6021], ["Si", 0.1334, 0.7178, 0.5837], ["In", 0.9863, 0.7272, 0.48], ["Si", 0.0799, 0.1742, 0.553], ["N", 0.5394, 0.8441, 0.8403], ["N", 0.2402, 0.1239, 0.8777], ["In", 0.304, 0.3061, 0.7084], ["O", 0.2653, 0.191, 0.8016], ["O", 0.3078, 0.4454, 0.8011], ["O", 0.7462, 0.8699, 0.672], ["In", 0.5139, 0.1654, 0.6428], ["O", 0.9746, 0.172, 0.952], ["In", 0.9465, 0.6823, 0.7773], ["In", 0.9208, 0.3838, 0.8047], ["In", 0.3828, 0.7363, 0.4844], ["In", 0.3114, 0.8637, 0.6627], ["O", 0.6358, 0.0705, 0.8445], ["In", 0.1674, 0.4515, 0.5447], ["O", 0.2711, 0.3728, 0.8937], ["N", 0.1989, 0.5762, 0.8539], ["O", 0.0388, 0.536, 0.6865], ["O", 0.0889, 0.8779, 0.8817], ["In", 0.2631, 0.9517, 0.5734], ["N", 0.4417, 0.2061, 0.7387], ["In", 0.3338, 0.235, 0.9284], ["In", 0.0666, 0.0888, 0.6546], ["N", 0.4966, 0.1853, 0.9538], ["O", 0.4241, 0.0537, 0.824], ["In", 0.9005, 0.92, 0.5563], ["O", 0.3288, 0.3963, 0.522], ["O", 0.1944, 0.7161, 0.4568], ["N", 0.8528, 0.393, 0.9714], ["O", 0.5172, 0.1362, 0.5401], ["O", 0.0629, 0.7206, 0.727], ["N", 0.3741, 0.248, 0.6144], ["Si", 0.2823, 0.0774, 0.8322], ["In", 0.4388, 0.0166, 0.7296], ["O", 0.5758, 0.3822, 0.7548], ["In", 0.6818, 0.5122, 0.7821], ["O", 0.0816, 0.8461, 0.5714], ["In", 0.1918, 0.7645, 0.8374], ["Si", 0.7015, 0.3863, 0.5321], ["In", 0.4614, 0.7828, 0.7869], ["O", 0.2961, 0.8715, 0.5192], ["O", 0.073, 0.302, 0.5328], ["N", 0.176, 0.2591, 0.6677], ["Si", 0.5829, 0.0295, 0.5659], ["N", 0.847, 0.7712, 0.5206], ["O", 0.9183, 0.9899, 0.6333], ["O", 0.5544, 0.7577, 0.5121], ["O", 0.2986, 0.4885, 0.702], ["O", 0.0266, 0.0301, 0.7135], ["O", 0.8673, 0.5713, 0.8257], ["O", 0.6663, 0.6024, 0.9807], ["In", 0.4636, 0.7508, 0.5668], ["In", 0.3792, 0.4893, 0.8633], ["In", 0.7481, 0.6681, 0.5628], ["N", 0.6474, 0.0764, 0.611], ["O", 0.2091, 0.4204, 0.6062], ["N", 0.8455, 0.8267, 0.4377], ["Si", 0.1713, 0.4803, 0.8161], ["In", 0.0176, 0.3535, 0.6902], ["O", 0.2165, 0.9629, 0.8153], ["In", 0.6774, 0.759, 0.7158], ["O", 0.4619, 0.9997, 0.8971], ["O", 0.3051, 0.8091, 0.8856], ["O", 0.2828, 0.9221, 0.7225], ["In", 0.2756, 0.5605, 0.642], ["O", 0.4688, 0.7667, 0.6635], ["N", 0.6083, 0.7077, 0.6049], ["N", 0.3626, 0.8762, 0.4378], ["O", 0.9528, 0.6827, 0.8879], ["N", 0.3584, 0.3608, 0.9788], ["In", 0.8376, 0.0921, 0.9179], ["N", 0.707, 0.9918, 0.5378], ["Si", 0.8337, 0.6148, 0.8716], ["In", 0.6606, 0.2726, 0.8606], ["O", 0.2082, 0.9808, 0.6327], ["In", 0.5189, 0.0045, 0.9547], ["O", 0.1577, 0.3053, 0.746], ["O", 0.8044, 0.5028, 0.8994], ["O", 0.4829, 0.6311, 0.882], ["O", 0.9131, 0.3187, 0.7431], ["O", 0.3803, 0.6104, 0.5371], ["O", 0.5715, 0.6323, 0.8117], ["N", 0.8371, 0.8281, 0.9866], ["In", 0.7304, 0.8044, 0.9324], ["Si", 0.0589, 0.6753, 0.674], ["O", 0.9536, 0.1093, 0.8679], ["O", 0.0816, 0.6515, 0.6237], ["O", 0.0929, 0.5443, 0.7811], ["N", 0.7171, 0.7074, 0.8765], ["Si", 0.2303, 0.2815, 0.6213], ["O", 0.0476, 0.776, 0.9498], ["Si", 0.5416, 0.646, 0.646], ["In", 0.675, 0.0042, 0.7864], ["In", 0.6953, 0.8563, 0.4901], ["O", 0.2156, 0.0894, 0.958], ["Si", 0.5893, 0.2569, 0.7293], ["O", 0.7776, 0.5059, 0.5367], ["O", 0.9569, 0.7769, 0.6687], ["O", 0.5402, 0.7758, 0.9534], ["In", 0.5922, 0.8961, 0.6333], ["O", 0.8513, 0.0005, 0.7833], ["O", 0.0348, 0.9161, 0.4715], ["Si", 0.5175, 0.9863, 0.8546], ["O", 0.1735, 0.0779, 0.5356], ["O", 0.6458, 0.6601, 0.4325], ["Si", 0.5826, 0.7047, 0.8554], ["N", 0.7795, 0.2656, 0.9039], ["O", 0.2117, 0.7026, 0.6784], ["O", 0.9516, 0.109, 0.5616], ["N", 0.1566, 0.1259, 0.4458], ["N", 0.4694, 0.9356, 0.583], ["In", 0.3731, 0.7141, 0.9316], ["O", 0.7262, 0.2915, 0.5675], ["O", 0.7768, 0.6497, 0.7542], ["O", 0.6055, 0.2676, 0.683], ["N", 0.251, 0.5898, 0.9523], ["N", 0.0076, 0.3854, 0.9067], ["O", 0.35, 0.9076, 0.9672], ["In", 0.6555, 0.1297, 0.4952], ["O", 0.0434, 0.1367, 0.789], ["O", 0.4503, 0.5447, 0.6333], ["O", 0.8774, 0.8972, 0.9048], ["O", 0.7459, 0.3656, 0.8132], ["In", 0.4512, 0.2979, 0.5617], ["N", 0.0407, 0.8233, 0.8005], ["In", 0.2173, 0.6103, 0.7378], ["N", 0.7184, 0.2997, 0.487], ["In", 0.9027, 0.1334, 0.7441], ["In", 0.9933, 0.9817, 0.8288], ["O", 0.8826, 0.4183, 0.4404], ["O", 0.4641, 0.0047, 0.6699], ["O", 0.274, 0.7419, 0.5981], ["In", 0.8139, 0.1713, 0.6047], ["N", 0.5525, 0.4223, 0.533], ["N", 0.6034, 0.9962, 0.4566], ["Si", 0.1356, 0.244, 0.7875], ["Si", 0.8619, 0.3835, 0.9196], ["In", 0.2124, 0.9827, 0.4794], ["N", 0.7032, 0.9914, 0.9509], ["O", 0.6796, 0.1598, 0.7496], ["Si", 0.9898, 0.8111, 0.9076], ["In", 0.1169, 0.9012, 0.7479], ["N", 0.4398, 0.5526, 0.4663], ["O", 0.1153, 0.6229, 0.5477], ["Si", 0.8678, 0.86, 0.6442], ["N", 0.5706, 0.8878, 0.7501], ["In", 0.1389, 0.5104, 0.9109], ["In", 0.245, 0.9639, 0.911], ["O", 0.9263, 0.2256, 0.654], ["O", 0.6272, 0.6177, 0.6832], ["In", 0.4259, 0.3021, 0.7928]]}, "definitions": "The barrier for holes is the channel's valence edge less the insulator's, and that for electrons is the insulator's conduction edge less the channel's. By our own rule, the glass's valence edge passes over one filled level for every 20 anions, which in oxides usually puts it 0.2 to 0.7 eV under the highest, and with nitrogen can put it further. Its conduction edge passes over up to as many empty levels that are spread over fewer than ten atoms.", "notes_on_the_results": {"why_null": "Most of this design's stacks have no gap, so charge can cross their interfaces and pin the line-up. The mean barriers are left null, as are those of each stack with no gap."}, "run_times": ["r²SCAN and HSE06 on the channel's crystal in our DFT code (8 atoms): 44 s on 16 vCPUs (Intel Xeon).", "melt, quench and vibrations of the glass with PET-MAD, 6 runs (122 atoms): 1,439 to 3,955 s each on 4 vCPUs (AMD EPYC, Intel Xeon).", "r²SCAN relaxation of the glass in our DFT code, 6 runs (122 atoms): 338 to 1,231 s each on 16 vCPUs (Intel Xeon).", "levels of the glass in our DFT code, once with HSE06 and twice with dielectric-dependent PBE0, 5 runs (122 atoms): 363 to 895 s each on 16 vCPUs (AMD EPYC, Intel Xeon).", "melt and quench of the insulator on the channel with PET-MAD, 10 runs (248 atoms): 619 to 1,505 s each on 16 vCPUs (AMD EPYC, Intel Xeon).", "r²SCAN relaxation of the stack in our DFT code, 10 runs (248 atoms): 288 to 809 s each on 16 vCPUs (AMD EPYC, Intel Xeon)."]}